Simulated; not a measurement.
{"formula": "Ta2PdS6", "space_group": "C2/m", "property": "point defect", "of": {"defect": "Ta on Pd's site"}, "method": {"name": "r²SCAN+rVV10 supercell at one k-point, searched from several starting structures in PBEsol, corrected for its size, and set against HSE06's band edges", "program": "VASP 6.6.1, with our DFT code for the band edges and the permittivity, and pydefect 0.10.1 for the correction", "known_error": "This sort of defect wasn't checked systematically, but donors' levels deeper than 0.1 eV were 0.4 eV from measured ones on average, and anion vacancies' 0.6 eV; formation energies were 0.5 eV off for Schottky and Frenkel pairs, nearly all in halides, and a like calculation of neutral oxygen vacancies was 0.8 eV off; those tests had no host whose gap r²SCAN closes."}, "notes": ["Charges from +3 to −1 were calculated, in a supercell of 54 atoms whose images lie 9.8 Å apart. There, at one mean-value k-point, away from Γ, VASP relaxed 17 defect structures with PBEsol, and then, with r²SCAN+rVV10, the best at each charge that the defect held. A relaxation stops, often at its first step in the second functional, once it is predicted to gain under 4 meV more in the first or 8 meV in the second, and that gain is counted. One that runs out of steps may have up to 50 meV left. The size correction (after Kumagai and Oba) uses a static permittivity of 6 to 62 by axis, from our DFT code's perturbation theory with r²SCAN. That functional gives this crystal next to no gap, so the permittivity is a rough one, from a coarse k-mesh that avoids the points of high symmetry, and with the response to a field in HSE06.", "The values leave out spin–orbit coupling."], "caution": "Some of these results are doubtful; see the notes after them.", "structure": {"cell": {"a": 11.893, "b": 3.278, "c": 9.992, "beta": 115.71}, "sites": [["Pd", "2a", 0, 0, 0], ["Ta", "4i", 0.3151, 0, 0.7059], ["S", "4i", 0.0128, 0, 0.241], ["S", "4i", 0.2172, 0, 0.1277], ["S", "4i", 0.3397, 0, 0.4592]], "relaxed_in": "r²SCAN+rVV10", "starting_structure": "a measured one from the Crystallography Open Database"}, "values": {"host_band_gap_eV": 0.3, "stable_charges": [1, 0], "further_charges_may_be_stable": true, "transition_levels": [{"charges": "+1/0", "above_valence_band_eV": 0.29, "below_conduction_band_eV": 0.02, "kind": "shallow donor"}], "formation_energy_with_fermi_level_at_valence_band_top_eV": {"+1": 2.0, "0": 2.29}, "formation_energy_with_fermi_level_in_mid_gap_eV": 2.15, "growth_for_these_energies": {"favours_the_defect": "most", "chemical_potentials_from_elements_at_0_K_eV": {"Ta": null, "Pd": null}, "in_equilibrium_with": null}, "opposite_growth": {"chemical_potentials_from_elements_at_0_K_eV": {"Ta": -3.78, "Pd": -0.9}, "in_equilibrium_with": ["solid PdS₂ from the Materials Project"], "adds_to_formation_energy_eV": 0.85}}, "ground_state": {"method": "r²SCAN+rVV10", "program": "our DFT code", "energy_above_hull_meV_per_atom": 0, "magnetic_order": "none"}, "notes_on_the_results": {"notes": ["Aligned by the mean electrostatic potential, HSE06's valence-band top lies 0.30 eV below r²SCAN+rVV10's, and its conduction-band bottom 0.09 eV above r²SCAN+rVV10's, whose bands overlap by 0.08 eV with the supercell's settings. Since its bands meet or nearly do, r²SCAN+rVV10's edges needn't be the same states as HSE06's, so whatever rests on them is rough. Unless it is said below, a deep level stays put while those edges move, so its depth changes by that edge's shift.", "The level (+1/0) is shallow: no deeper state of its electron was found by a search that began in PBEsol, and a hydrogen-like model with a calculated band mass of 0.39 free-electron masses binds it by roughly 0.017 eV.", "At a charge of +1, it has 4 S at 2.39 Å and 1 Pd at 2.78 Å, where Pd had 4 S at 2.34 Å.", "Where Ta has a partly filled d or f shell, its levels are less sure, since r²SCAN misplaces such a shell. This method can miss carriers that trap themselves on low-spin Co in its oxides, so it may miss one on Pd here, and a shallow level may in truth be deep. Not every starting structure settled in the search for a distortion that traps an electron at a charge of +3, so a lower state at a charge of +2 may have been missed.", "This method gives each carrier all of its band edge's move from r²SCAN to HSE06, or none of it, though a carrier may really take a part. Carriers that several atoms near the defect share are given none, which may leave the calculated state too low at a charge of +3. Carriers in a wide orbital are given all of it, which raises the calculated state by 0.3 eV at a charge of +2 and 0.2 eV at −1, and may be too much. So the energy at a charge of +3 or +2 turns on that, and isn't settled.", "These numbers aren't settled, and are only for information. With the Fermi level at the valence-band top, the formation energy came out at 2.24 eV at a charge of +3 and 2.44 eV at +2.", "With the Fermi level at the valence-band top, the formation energy is 3.00 eV at a charge of −1. By these runs that charge is never stable, and in a larger cell the defect may not keep it.", "Each charge's spin was chosen at a k-point that splits degenerate levels, and in PBEsol unless another came close there, so a higher one may be the true one. With so narrow a gap in r²SCAN the bands are far from parabolic, so the band mass is rough, and so is a shallow level's depth. Only the nearest neighbours are listed, so longer bonds may be left out.", "A further or more stable competing phase may rule out the chemical potentials that this study found for its formation energies, so those potentials aren't given. The formation energies themselves would hardly change.", "The remaining notes are on the crystal's structure and ground state.", "The ground state's bands, in r²SCAN+rVV10, touch or overlap only slightly, and that functional can close a real gap."]}, "run_times": {"this_property": ["Our DFT code, r²SCAN single point (9 atoms, 54 k-points): 6 s on 4 vCPUs (AMD EPYC).", "Our DFT code, r²SCAN single point (9 atoms, 525 k-points): 9 s on 16 vCPUs (AMD EPYC).", "Our DFT code, r²SCAN single point with band energies, 3 runs (9 atoms, 288 k-points): from 7 s (bands at 63 k-points) to 29 s (bands at 1,215 k-points) on 16 vCPUs, summing to 50 s.", "Our DFT code, r²SCAN single point with band energies (9 atoms, 288 k-points, bands at 25 k-points): 15 s on 4 vCPUs (AMD EPYC).", "Our DFT code, HSE06 single point with band energies, 3 runs (9 atoms, 108 k-points): from 2.1 min (bands at 6 k-points) to 2.4 min (bands at 11 k-points) on 16 vCPUs (AMD EPYC), summing to 6.8 min.", "Our DFT code, HSE06 single point (9 atoms, 108 k-points): 93 s on 16 vCPUs (AMD EPYC).", "Our DFT code, r²SCAN single point with band energies (9 atoms, 108 k-points, bands at 4 k-points): 9 s on 4 vCPUs (AMD EPYC).", "Our DFT code, r²SCAN DFPT permittivity and Born charges with their ground state, stopped by an error (9 atoms, 54 k-points): 68 s on 16 vCPUs (AMD EPYC).", "Our DFT code, HSE06 DFPT permittivity and Born charges with their ground state (9 atoms, 54 k-points): 29 min on 16 vCPUs (AMD EPYC).", "Our DFT code, r²SCAN DFPT Γ-point phonons with their ground state (9 atoms, 54 k-points): 3.5 min on 16 vCPUs (AMD EPYC).", "pydefect, finite-size charge corrections, 17 runs: 2 to 3 s each on 4 vCPUs, summing to 46 s.", "Its runs, timed or not, include those on the perfect crystal, and any on an element, but not those behind its hull of competing phases."]}}